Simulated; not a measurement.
{"material": "amorphous Al₄₆Hf₁₉La₁₈Zr₁₇ oxide", "family": "amorphous high-κ oxides", "design": {"base": "Al", "second": "Hf", "second_percent": 19, "third": "Zr", "third_percent": 17, "fourth": "La", "fourth_percent": 18, "nitrogen": 0}, "nominal_atomic_percent": {"Al": 17.16, "Hf": 7.09, "La": 6.72, "O": 62.69, "Zr": 6.34}, "method": "One cell of this glass, which learned potentials quenched from the melt and DFT then relaxed. One cell's values scatter about the glass's. Springs kept the hot anions from pairing. So fast a quench leaves more disorder than a real glass has, and the composition may really crystallise or unmix. VASP then calculated the cells in r²SCAN+rVV10 at one k-point, without spin. A cell counts as relaxed if no force is over 0.15 eV/Å. A learned potential proposes how the ions follow a strain or a field, and directions in which it slides are pinned. That can leave one cell's modulus a fifth too high. The moduli are Voigt's averages, an upper bound. Neighbours are counted within 1.32 times the cation's usual distance to its three nearest anions, and their means are over the cations. The mean bond length averages each kind of bond's median. The formation energy is from the elements' crystals and molecules, whose runs had their own cutoff and k-meshes, with no correction. The electrons' responses are plain r²SCAN's. The spectrum is of independent electrons on a finer mesh, with the empty bands raised by HSE06's shift. Tauc's line is fitted where α is 30,000 to 200,000 per cm, and no gap is given where it ends well below the cells' lowest transitions. The index is at 633 nm, from ε∞ in a finite field, with that spectrum's dispersion.", "check_against_measurements": {"summary": "Against measurements on dense films and bulk glasses of oxides and oxynitrides, this method's mean error, and its root-mean-square error in a change, were: density 1% low and 5% (45 cases); Young's modulus 18% low and 21% (29 cases); index 1% high and 3% (34 cases); dielectric constant κ 3% low and 37% (76 cases); Tauc gap 13% low and 23% (31 cases, and 1 with no value). Over amorphous materials of all sorts, they were 1% high and 2% for 50 bond lengths, and 1% high and 13% for 53 coordination numbers. No formation energy or thermal conductivity was compared.", "properties": {"density": {"bar": "met", "least_change_taken_as_resolved": "12%"}, "Young's modulus": {"bar": "missed, with an error in a change of 21% (23% among films), against a bar of 11% and 64% for predicting no change", "least_change_taken_as_resolved": "26%"}, "refractive index": {"bar": "missed, with an error in a change of 4.1% among films, against a bar of 3.5% and 19% for predicting no change", "least_change_taken_as_resolved": "7%"}, "dielectric constant κ": {"bar": "missed, with an error in a change of 37% (45% among films), against a bar of 15% and 90% for predicting no change", "least_change_taken_as_resolved": "57%"}, "Tauc gap": {"bar": "missed, with an error in a change of 23%, against a bar of 9% and 39% for predicting no change", "least_change_taken_as_resolved": "26%"}, "mean bond length": {"bar": "missed, with an error in a change of 2.7% among films, against a bar of 2% and 22% for predicting no change", "least_change_taken_as_resolved": "4%"}, "mean coordination number": {"bar": "missed, with an error in a change of 13% (15% among films), against a bar of 10% and 69% for predicting no change", "least_change_taken_as_resolved": "17%"}}}, "atoms_in_the_cell": {"Al": 17, "Hf": 7, "La": 7, "O": 62, "Zr": 6}, "density_g_per_cm3": 5.701, "youngs_modulus_gpa": 114.119, "mean_coordination": 5.757, "mean_bond_length_angstrom": 2.112, "formation_energy_ev_per_atom": -3.52, "static_dielectric_constant": 18.397, "refractive_index": 1.945, "tauc_gap_ev": 5.697, "bulk_modulus_gpa": 116.446, "shear_modulus_gpa": 42.688, "electronic_dielectric_constant": 3.691, "hse06_gap_between_levels_at_gamma_ev": 5.23, "failures": [], "structure_from_the_learned_potential": {"cubic_cell_side_angstrom": 10.726, "positions_angstrom": {"Al": [[1.803, 4.545, 6.723], [8.174, 6.01, 5.515], [10.621, 7.212, 1.514], [4.201, 4.538, 9.115], [4.941, 10.075, 2.267], [0.09, 0.52, 4.913], [8.284, 7.914, 10.064], [1.66, 5.232, 10.514], [3.853, 7.267, 3.242], [6.195, 1.682, 3.051], [7.852, 10.377, 1.312], [4.979, 8.663, 5.297], [5.714, 4.283, 2.763], [10.245, 3.735, 5.235], [2.263, 10.048, 6.883], [8.938, 4.866, 3.041], [10.046, 9.894, 7.395]], "Hf": [[1.923, 4.78, 3.135], [3.488, 9.769, 10.173], [1.904, 10.028, 2.246], [5.342, 7.132, 0.092], [4.617, 1.41, 8.201], [7.182, 7.409, 2.722], [10.515, 2.487, 1.06]], "La": [[0.822, 2.126, 8.562], [7.334, 2.837, 10.254], [0.263, 7.559, 4.713], [3.379, 2.476, 0.745], [3.365, 1.848, 4.802], [4.707, 4.87, 5.661], [7.473, 2.314, 6.252]], "O": [[9.636, 6.248, 6.441], [7.345, 0.896, 4.249], [10.536, 10.691, 8.942], [3.373, 8.809, 6.144], [9.998, 7.986, 0.042], [8.163, 9.216, 2.584], [9.321, 6.55, 2.534], [0.95, 0.777, 1.011], [8.976, 8.608, 8.288], [2.244, 6.71, 3.621], [4.509, 5.894, 7.893], [8.09, 7.522, 4.642], [5.141, 2.56, 6.586], [5.012, 10.17, 8.747], [1.561, 0.381, 3.954], [0.695, 0.218, 6.578], [2.851, 3.847, 7.949], [3.515, 8.987, 2.959], [3.554, 0.17, 1.259], [2.385, 4.028, 5.113], [4.892, 2.919, 9.528], [5.902, 5.239, 10.002], [6.761, 1.165, 8.391], [9.65, 2.468, 9.962], [3.974, 4.55, 3.026], [4.688, 0.78, 3.448], [1.301, 6.32, 9.132], [6.609, 7.821, 9.106], [10.029, 2.053, 4.947], [0.048, 4.866, 3.971], [1.841, 6.271, 6.568], [6.72, 5.812, 6.38], [1.543, 3.028, 2.275], [2.992, 1.064, 9.519], [4.749, 7.0, 4.759], [7.544, 3.862, 8.174], [5.92, 9.067, 3.719], [0.493, 8.588, 2.487], [6.383, 0.453, 1.691], [9.885, 9.765, 4.735], [1.2, 3.504, 10.46], [8.751, 6.244, 9.241], [5.926, 3.174, 4.178], [3.725, 7.675, 9.771], [1.676, 9.254, 0.295], [0.233, 3.796, 6.852], [8.07, 9.746, 10.374], [5.881, 2.961, 1.63], [9.253, 0.704, 1.218], [3.385, 4.992, 10.61], [5.124, 6.777, 2.086], [6.298, 9.287, 6.307], [7.335, 7.293, 0.742], [2.37, 9.284, 8.448], [3.227, 0.78, 6.795], [0.423, 8.478, 6.982], [8.479, 10.625, 6.768], [8.584, 4.379, 4.882], [5.101, 9.062, 0.707], [9.096, 3.587, 1.892], [1.026, 5.84, 1.32], [7.125, 5.336, 2.995]], "Zr": [[6.962, 5.757, 8.379], [10.324, 6.955, 8.135], [10.451, 10.074, 0.04], [7.836, 9.757, 4.733], [7.002, 9.823, 8.226], [2.91, 7.383, 7.922]]}}, "structure_relaxed_by_dft": {"cubic_cell_side_angstrom": 10.712, "positions_angstrom": {"Al": [[1.822, 4.546, 6.728], [8.172, 6.015, 5.496], [10.601, 7.175, 1.509], [4.23, 4.542, 9.111], [4.908, 10.056, 2.269], [0.078, 0.518, 4.913], [8.241, 7.879, 10.055], [1.708, 5.235, 10.502], [3.845, 7.259, 3.245], [6.197, 1.683, 3.036], [7.795, 10.386, 1.285], [4.952, 8.681, 5.258], [5.727, 4.285, 2.749], [10.237, 3.735, 5.233], [2.224, 10.046, 6.867], [8.929, 4.858, 3.043], [10.016, 9.89, 7.408]], "Hf": [[1.926, 4.749, 3.132], [3.464, 9.753, 10.167], [1.873, 9.992, 2.26], [5.282, 7.06, 0.099], [4.61, 1.416, 8.209], [7.171, 7.411, 2.706], [10.541, 2.507, 1.061]], "La": [[0.904, 2.119, 8.559], [7.408, 2.799, 10.216], [0.278, 7.543, 4.721], [3.468, 2.483, 0.803], [3.332, 1.832, 4.815], [4.726, 4.86, 5.644], [7.447, 2.312, 6.212]], "O": [[9.624, 6.238, 6.441], [7.351, 0.892, 4.199], [10.491, 10.703, 8.951], [3.352, 8.847, 6.105], [9.963, 7.959, 0.049], [8.165, 9.22, 2.536], [9.3, 6.536, 2.528], [0.822, 0.715, 1.147], [8.951, 8.598, 8.283], [2.257, 6.668, 3.62], [4.536, 5.881, 7.872], [8.088, 7.534, 4.633], [5.116, 2.54, 6.571], [4.993, 10.151, 8.744], [1.577, 0.327, 4.003], [0.651, 0.232, 6.587], [2.868, 3.857, 7.968], [3.508, 8.975, 2.996], [3.508, 0.159, 1.279], [2.403, 4.03, 5.111], [4.895, 2.922, 9.531], [5.918, 5.209, 9.968], [6.752, 1.157, 8.376], [9.735, 2.577, 9.918], [3.96, 4.456, 2.958], [4.671, 0.809, 3.435], [1.308, 6.299, 9.12], [6.579, 7.796, 9.086], [10.015, 2.057, 4.914], [0.058, 4.868, 3.975], [1.85, 6.272, 6.557], [6.715, 5.816, 6.348], [1.566, 2.972, 2.303], [3.006, 1.071, 9.561], [4.737, 7.007, 4.76], [7.549, 3.849, 8.118], [5.923, 9.055, 3.687], [0.509, 8.522, 2.495], [6.314, 0.443, 1.665], [9.879, 9.752, 4.692], [1.326, 3.484, 10.492], [8.733, 6.238, 9.233], [5.94, 3.176, 4.171], [3.719, 7.68, 9.729], [1.64, 9.261, 0.287], [0.268, 3.77, 6.837], [8.022, 9.701, 10.359], [5.944, 2.962, 1.621], [9.106, 0.821, 1.072], [3.45, 5.1, 10.604], [5.103, 6.723, 2.103], [6.267, 9.299, 6.275], [7.287, 7.25, 0.73], [2.356, 9.279, 8.426], [3.144, 0.825, 6.857], [0.408, 8.482, 6.974], [8.463, 10.595, 6.742], [8.579, 4.376, 4.881], [5.035, 9.006, 0.73], [9.117, 3.595, 1.881], [1.027, 5.803, 1.321], [7.122, 5.34, 3.02]], "Zr": [[6.954, 5.75, 8.345], [10.308, 6.949, 8.141], [10.374, 10.051, 0.047], [7.836, 9.743, 4.718], [6.976, 9.787, 8.204], [2.925, 7.393, 7.895]]}}, "run_times": ["melt and quench on the learned potential PET-MAD-S 1.6 (with VASP's single points, to correct its pressure), 6 runs (99 to 102 atoms): 6,356 to 7,311 s each on 4 vCPUs (AMD EPYC).", "r²SCAN+rVV10 relaxation in VASP, 6 runs (99 to 102 atoms): 374 to 1,374 s each on 16 vCPUs (AMD EPYC, Intel Xeon).", "r²SCAN response to a field in VASP, 4 runs (99 to 102 atoms): 1,603 to 2,340 s each on 16 vCPUs (AMD EPYC, Intel Xeon).", "r²SCAN+rVV10 force constants in VASP, 4 runs (99 to 102 atoms): 609 to 1,028 s each on 16 vCPUs (AMD EPYC, Intel Xeon).", "r²SCAN+rVV10 elastic constants in VASP, 6 runs (99 to 102 atoms): 1,044 to 1,789 s each on 16 vCPUs (AMD EPYC, Intel Xeon).", "HSE06 levels in VASP, 4 runs (99 to 102 atoms): 236 to 332 s each on 16 vCPUs (AMD EPYC).", "r²SCAN optical spectrum in VASP, 4 runs (99 to 102 atoms): 750 to 1,381 s each on 16 vCPUs (AMD EPYC, Intel Xeon)."]}